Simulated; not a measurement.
{"formula": "EuCu2SiS4", "space_group": "I-42m", "property": "Mössbauer parameters", "of": {"nucleus": "151Eu"}, "method": {"name": "r²SCAN", "program": "dft", "known_error": "In our tests its isomer shifts missed 26 measured ones by 1.3 mm/s on average, of a range of 14."}, "notes": ["The parameters are for atoms at rest. Velocities are for the γ ray of 21.54 keV. The coupling is eQVzz, for the ground level's tabulated quadrupole moment Q of +903 mb (Stone, IAEA, INDC(NDS)-0833, 2021).", "The isomer shift is against EuF₃, from the density at the nucleus by a straight line that is fitted to the measured shifts of 26 sites. It spreads the shifts of Eu(II) about half as widely again as they are measured. For Eu(III) it has held only in oxides and a fluoride. Beside Cl and Br, r²SCAN left that ion partly divalent, and its shift 4 mm/s too low. We haven't compared this nucleus's calculated couplings with measured ones.", "Spin–orbit coupling is left out, which can move the gradients at and beside Eu. In our tests it moved some heavy elements' by next to nothing, and Bi's in Bi₂Se₃ by over half.", "The gradients are those of the magnetic state, whose order, uneven filling of the orbitals or slight distortion can give a site a gradient or an asymmetry that the structure's symmetry forbids.", "The remaining notes are on the crystal's structure and ground state.", "r²SCAN can make the volume of a compound of divalent Eu 5% too small.", "r²SCAN puts europium's filled 4f states too high, so the real gap may be much wider than r²SCAN's.", "r²SCAN can choose the wrong magnetic order, or give one to a crystal that really has none."], "caution": "The crystal's structure or ground state is in some doubt; see the notes after the results.", "structure": {"cell": {"a": 6.195, "c": 8.073}, "sites": [["Eu", "2a", 0, 0, 0], ["Cu", "4d", 0, 0.5, 0.25], ["Si", "2b", 0, 0, 0.5], ["S", "8i", 0.1968, 0.1968, 0.3461]], "relaxed_in": "r²SCAN", "starting_structure": "a calculated one from the Alexandria database"}, "values": {"sites": {"Eu": {"isomer_shift_mm_per_s": -13.1, "quadrupole_coupling_mm_per_s": 8.35, "Vzz_1e21_V_per_m2": 6.64, "asymmetry": 0, "Vzz_axis": "along c"}}}, "ground_state": {"method": "r²SCAN", "program": "dft", "energy_above_hull_meV_per_atom": 28, "magnetic_order": "ferromagnetic", "kind_of_order_is_decided_in_this_method": false}, "notes_on_the_results": {"notes": ["No hyperfine field is given, since in our tests at Eu and Gd its contact part was 3 to 8 times the whole measured field.", "The remaining notes are on the crystal's structure and ground state.", "The magnetic order is undecided, since the lowest states are too close to rank with confidence.", "The gap depends on the order: in r²SCAN and on the same k-points, another state, with opposed spins and no net moment, has a gap that is 0.08 eV wider."]}, "run_times": {"this_property": ["r²SCAN single point with electric field gradients (8 atoms, 360 k-points, spin-polarised): 61 s on 4 vCPUs (Intel Xeon)."]}}